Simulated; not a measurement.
{"formula": "Bi2Si3O9", "space_group": "P6_3/m", "property": "point defect", "of": {"defect": "O vacancy", "site": ["O", "6h", 0.0565, 0.8102, 0.25]}, "method": {"name": "HSE06 supercell at one k-point, with the atoms held where r²SCAN left them after a search in PBEsol, and corrected for its size", "program": "VASP 6.6.1, with our DFT code for the band gap and the permittivities, and pydefect 0.10.1 for the correction", "known_error": "Seven anion vacancies' levels were 0.5 eV from measured ones on average."}, "notes": ["A charge more negative than −2 would be unusual for this defect, and isn't counted.", "Only the nearest neighbours are listed, so longer bonds may be left out.", "The remaining notes are on the crystal's structure and ground state.", "With spin–orbit coupling a gap in r²SCAN is usually too narrow, so it needn't be nearer the real one than the gap without."], "caution": "Some of these results are doubtful; see the notes after them.", "values": {"host_band_gap_eV": 5.09, "stable_charges": [2, 0, -1], "further_charges_may_be_stable": true, "transition_levels": [{"charges": "+2/0", "above_valence_band_eV": 2.34, "below_conduction_band_eV": 2.74}, {"charges": "0/-1", "above_valence_band_eV": 4.78, "below_conduction_band_eV": 0.31}]}, "structure": {"cell": {"a": 6.844, "c": 9.51}, "sites": [["Bi", "4f", "1/3", "2/3", 0.0252], ["Si", "6h", 0.2793, 0.0653, 0.25], ["O", "6h", 0.0565, 0.8102, 0.25], ["O", "12i", 0.0787, 0.6632, 0.6086]], "relaxed_in": "r²SCAN", "starting_structure": "a calculated one from the Materials Project"}, "ground_state": {"method": "r²SCAN", "program": "our DFT code", "energy_above_hull_meV_per_atom": 3, "magnetic_order": "none"}, "notes_on_the_results": {"notes": ["Charges from +2 to −4 were calculated, in a supercell of 84 atoms whose images lie 9.5 Å apart. There, at one mean-value k-point, away from Γ, VASP relaxed 22 defect structures with PBEsol, and then, with r²SCAN, the best at each charge that the defect held. A relaxation stops, often at its first step in the second functional, once it is predicted to gain under 4 meV more in the first or 8 meV in the second, and that gain is counted. One that runs out of steps may have up to 50 meV left. The size correction (after Kumagai and Oba) uses a static permittivity of 7.3 to 11.1 by axis. Of two sites it is on the one that is lowest at a charge of +2, by 0.18 eV in PBEsol. Its other charges were started only there, and on another site its levels may differ.", "VASP then ran HSE06 on seven of the defect's structures and on the perfect cell, with the atoms held. Those are the states that were stable in r²SCAN or might become so, and the hybrid hasn't tested any other charge. The valence-band top is the perfect cell's highest level, moved by r²SCAN's step from its k-point to the true top, and the gap of 5.1 eV is HSE06's by our DFT code. These values leave out spin–orbit coupling, which narrows the ground state's gap by 0.31 eV.", "The study in r²SCAN has these doubts. At a charge of −3, but for the move of the conduction-band bottom to HSE06's, electrons are bound hardly more deeply than in the perfect crystal, if at all, and may lie on the host. So that charge isn't counted. A separate search, for the crystal's neutral vacancies, which our DFT code relaxed from a learned potential's guesses, found this defect lower, with a formation energy at the valence-band top of 2.47 eV at a charge of 0, though perhaps on another site. So a stable charge or a level may be missing or wrong here. Whether a charge more negative than −1 is stable isn't known, since that turns on an energy that this method can't give. The hybrid ran only on its structures, so a level beside a charge of −3 isn't settled here either.", "As the Fermi level rises through the gap, the defect's charge seems to go from +2 to 0, then −1, then −4. (+2/0) lies 2.34 eV above the valence-band top and 2.74 eV below the conduction-band bottom. It takes more than one electron at once (negative U), and there the charge +1 lies 0.20 eV higher. (0/−1) lies 4.78 eV above the valence-band top and 0.31 eV below the conduction-band bottom. (−1/−4) isn't settled, and came out 4.99 eV above the valence-band top and 0.10 eV below the conduction-band bottom. It takes more than one electron at once, but there the charge −2 lies 0.07 eV higher and −3 lies 0.00 eV higher, so near that a negative U isn't shown.", "Counting from the valence-band top, the study from r²SCAN's energies, in the same gap, has (+2/0) at 2.30 eV; (0/−1) at 4.65 eV; (−1/−3) at 4.95 eV; (−3/−4) at 5.09 eV. Not all of that study's levels are settled.", "At a charge of +2, one Si atom nearby moves 1.1 Å away from the site, and then has 4 O at 1.60 to 1.71 Å. At a charge of 0, its 2 nearest Si (at first 1.64 Å away) move about 0.2 Å inwards. At a charge of −1, with one unpaired electron and 63% of the atoms' spin on two Bi, its 2 nearest Si (at first 1.64 Å away) move by 0.1 to 0.4 Å inwards. At a charge of −4, its 2 nearest Si (at first 1.64 Å away) move by 0.1 to 0.5 Å inwards.", "That near the conduction-band bottom, and at so high a charge, (−1/−4) may not lie in the gap at all, given the error of the correction for the cell's size. At a charge of −4 the defect has more electrons than its kind usually holds. The extra electrons may be trapped on the host's atoms beside it, and no run shows whether they would be lower if trapped far away.", "In the study in r²SCAN, the last electron at a charge of −1 is bound hardly more deeply, if at all, than one that traps itself in the perfect crystal, which gains 0.46 eV with its self-interaction avoided. So it may belong or pass to the host, and that charge may not be stable. In such a compound of Bi, HSE06's gap may be too wide as well as too narrow, and the levels' depths err with it.", "The remaining notes are on the crystal's structure and ground state.", "Without spin–orbit coupling, a wide gap in r²SCAN of an oxide of Bi is typically within about 10% of the measured edge of absorption."]}, "run_times": {"this_property": ["Our DFT code, r²SCAN single point (28 atoms, 48 k-points): 11 s on 4 vCPUs (AMD EPYC).", "Our DFT code, r²SCAN single point (28 atoms, 144 k-points): 8 s on 16 vCPUs (AMD EPYC).", "Our DFT code, HSE06 single point (28 atoms, 18 k-points): 41 s on 16 vCPUs (AMD EPYC).", "Our DFT code, r²SCAN single point with band energies (28 atoms, 75 k-points, bands at 4 k-points): 20 s on 4 vCPUs (AMD EPYC).", "Our DFT code, r²SCAN DFPT Γ-point phonons, permittivity and Born charges with their ground state (28 atoms, 48 k-points, further k-points of its own for the field's response): 85 s on 16 vCPUs (Intel Xeon).", "pydefect, finite-size charge corrections, 31 runs: 2 to 3 s each on 4 vCPUs, summing to 63 s.", "Its runs, timed or not, include those on the perfect crystal, and the semilocal search for the defect's structures."]}}